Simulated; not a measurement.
{"formula": "La2PdPt3Al4", "space_group": "P-4m2", "property": "relaxed structure and formation energy", "method": {"name": "r²SCAN", "program": "dft", "known_error": "On alloys and other crystals with few anions or none in our tests, it missed measured formation enthalpies by 0.05 eV per atom and volumes by 1.5% on average. Its competing phases and elements may have used any of our builds. Put on one zero, their energies agreed within 0.13 meV per atom in nine of ten, but about one magnetic run in fifty ended in another state."}, "notes": ["A learned potential took the relaxation's first steps, and DFT finished it. No distortion of lower symmetry was looked for, except any that an order of spins or orbitals brings, so the crystal may be unstable against one.", "The values with spin–orbit coupling rest on a further run, with no atom moved. All the others leave it out.", "The hull is built from a list of measured and predicted phases of these elements, in the same method. Most of those were relaxed by a learned potential and then loosely by DFT, which in a few left the potential's cell as it was.", "In our tests the cohesive energies of 22 transition metals missed by 0.4 eV per atom on average, and a compound carries its elements' errors in proportion.", "The states at the Fermi level are averaged over about 0.1 eV.", "A label such as Pt1 counts that element's sites, in the structure's order.", "The formation energy is relative to double hcp La, fcc Pd (ferromagnetic in r²SCAN, unlike the real metal; the moments lower that metal by about 10 meV per Pd atom), fcc Pt and fcc Al.", "Our list of phases has no other structure of this formula, so none was compared."], "caution": "Some of these results are doubtful; see the notes after them.", "values": {"formation_energy_eV_per_atom": -1.142, "energy_above_hull_meV_per_atom": 0, "cohesive_energy_eV_per_atom": 5.48, "band_gap_eV": 0.0, "states_at_fermi_level_per_eV_per_atom": 0.72, "unenhanced_sommerfeld_coefficient_mJ_per_K2_per_mol_of_atoms": 1.69, "density_g_per_cm3": 9.16, "volume_Å3_per_atom": 19.53, "magnetic_order": "none", "formation_energy_with_spin_orbit_eV_per_atom": -1.138, "band_gap_with_spin_orbit_eV": 0.0, "states_at_fermi_level_with_spin_orbit_per_eV_per_atom": 0.64, "dimensions_of_bonding": 3, "is_polar": false, "nearest_neighbours_Å": {"Pt–Al": 2.5, "Pd–Al": 2.52, "La–Pt": 3.32}, "neighbours": {"La": "6 Pt (4 at 3.32 and 2 at 3.36 Å), 8 Al (4 at 3.35 and 4 at 3.36 Å) and 2 Pd at 3.36 Å", "Pd": "4 Al at 2.52 Å, 4 Pt at 3.10 Å and 4 La at 3.36 Å [distorted cuboctahedron]", "Pt1": "4 Al at 2.52 Å, 4 Pd at 3.10 Å and 4 La at 3.36 Å [distorted cuboctahedron]", "Pt2": "5 Al (1 at 2.50 and 4 at 2.57 Å) and 4 La at 3.32 Å", "Al1 and Al2": "4 Pt at 2.57 Å, 4 Al at 3.10 Å and 4 La at 3.35 Å", "Al3": "3 Pt (1 at 2.50 and 2 at 2.52 Å), 2 Pd at 2.52 Å and 4 La at 3.36 Å"}, "lowest_mixture_of_other_formulas": [{"formula": "LaPt2Al2", "space_group": "I4/mmm", "share_of_atoms": 0.5, "formation_energy_eV_per_atom": -1.206, "structure_is_from": "Alexandria"}, {"formula": "LaPdPtAl2", "space_group": "P4/nmm", "share_of_atoms": 0.5, "formation_energy_eV_per_atom": -1.073, "structure_is_from": "OQMD"}], "energy_above_that_mixture_meV_per_atom": -3}, "structure": {"cell": {"a": 4.378, "c": 10.19}, "sites": [["La", "2g", 0, 0.5, 0.2505], ["Pd", "1a", 0, 0, 0], ["Pt", "1b", 0.5, 0.5, 0], ["Pt", "2g", 0, 0.5, 0.6315], ["Al", "1c", 0.5, 0.5, 0.5], ["Al", "1d", 0, 0, 0.5], ["Al", "2g", 0, 0.5, 0.877]], "relaxed_in": "r²SCAN", "before_relaxation": {"source": "a calculated one from the Alexandria database", "space_group": "P-4m2", "cell": {"a": 4.373, "c": 10.323}, "sites": [["La", "2g", 0, 0.5, 0.252], ["Pd", "1a", 0, 0, 0], ["Pt", "1b", 0.5, 0.5, 0], ["Pt", "2g", 0, 0.5, 0.6313], ["Al", "1c", 0.5, 0.5, 0.5], ["Al", "1d", 0, 0, 0.5], ["Al", "2g", 0, 0.5, 0.876]]}}, "notes_on_the_results": {"notes": ["In a separate calculation of its elastic constants at 0 K, a strain lowered the structure's energy, so it came out mechanically unstable. These values are for it undistorted.", "The relaxed crystal is itself among the listed phases, one from Alexandria.", "No lower state came from starting with parallel or opposed spins."]}, "run_times": {"relaxation_and_ground_state": ["The learned potential PET-MAD, first guess at the structure, which DFT may not use (10 atoms): 13 s on 4 vCPUs (Intel Xeon).", "r²SCAN single point, 8 runs (10 atoms): from 8 s (196 k-points, light settings) to 33 s (192 k-points, spin-polarised, light settings) on 4 vCPUs (AMD EPYC), summing to 3.0 min.", "r²SCAN single point, 4 runs (20 atoms, spin-polarised, light settings): from 21 s (98 k-points) to 36 s (96 k-points) on 16 vCPUs (AMD EPYC), summing to 1.7 min.", "r²SCAN relaxation (10 atoms, 196 k-points, 5 steps): 38 s on 4 vCPUs (AMD EPYC).", "r²SCAN single point with band energies (10 atoms, 256 k-points, bands at 115 k-points): 15 s on 16 vCPUs (AMD EPYC).", "r²SCAN single point with density of states (10 atoms, 147 k-points, 1,176-point k-mesh for the density of states): 15 s on 16 vCPUs (AMD EPYC).", "r²SCAN+SOC single point with density of states (10 atoms, 147 k-points, 1,176-point k-mesh for the density of states): 37 s on 16 vCPUs (AMD EPYC).", "Together these used 60 vCPU-minutes."]}}